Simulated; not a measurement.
{"title": "2 Sb (top layer) → Sb₂(g) + a dimer vacancy, at the two atoms of one dimer (bare Sb and bare Sb) on Si(001)-2×1, strained by +3.0% in its plane, with its top layer of Sb", "sort": "desorption of a group V dimer", "process": "epitaxy on Si from the vapour, or its doping, pretreatment or contamination", "equation": "2 Sb (top layer) → Sb₂(g) + a dimer vacancy", "surface": "Si(001)-2×1, strained by +3.0% in its plane, with its top layer of Sb: rows of dimers, eight to a cell. It is clean. The site is the two atoms of one dimer (Sb and Sb), which are bare.", "series": [{"series": "desorption of a group V dimer, as the strain changes (reaction: 2 Sb (top layer) → Sb₂(g) + a dimer vacancy; crystal: Si; face: (001)-2×1; cover of the other sites: none; top layers: one whole layer of the element that leaves; at the two atoms of one dimer (bare Sb and bare Sb))", "what_changes": "the strain", "here": "strained by +3.0% in its plane"}, {"series": "desorption of a group V dimer, as the reaction changes (crystal: Si; face: (001)-2×1; cover of the other sites: none; site: the two atoms of one dimer; strain: strained by +3.0% in its plane; top layers: one whole layer of the element that leaves)", "what_changes": "the reaction", "here": "2 Sb (top layer) → Sb₂(g) + a dimer vacancy, at the two atoms of one dimer (bare Sb and bare Sb)"}, {"series": "desorption of a group V dimer, as the top layers change (reaction: 2 Sb (top layer) → Sb₂(g) + a dimer vacancy; crystal: Si; face: (001)-2×1; cover of the other sites: none; strain: strained by +3.0% in its plane; at the two atoms of one dimer (bare Sb and bare Sb))", "what_changes": "the top layers", "here": "one whole layer of the element that leaves"}], "method": {"slab": "The slab has 7 atomic layers, and was built, before its strain, at the bulk's r²SCAN+rVV10 lattice constants. Its lowest two layers are held, as is the underside's ending of H. The top's reconstruction and cover were chosen, and weren't tested against others. For this record DFT relaxed all but the 64 held atoms of the slab's 144 (Si₉₆Sb₁₆H₃₂), in a periodic cell of 15.84 by 15.84 Å at 90° (2.51 nm²) that is 22.5 Å high.", "dft": "Plane-wave PAW DFT in our DFT code, with a cutoff of 510 eV (around which the plane waves fade out), the single k-point (0.25, 0.25), Gaussian smearing of 0.02 eV and a dipole correction. Each gas is one molecule in a box, at the same cutoff. Structures were converged on r²SCAN+rVV10's own forces, to 0.03 eV/Å unless a doubt says otherwise, by our optimiser, in which a learned potential only chooses the next point. Each energy is then a single point with a search for lower electronic states, magnetic ones included. The values in HSE06-D3(BJ), rev-vdW-DF2 and RPBE are such single points on r²SCAN+rVV10's structures, and not those methods' own minima or saddles. RPBE has no dispersion term, so can put a state that dispersion binds, as it does a large adsorbed molecule, far too high. The values on a finer k-mesh are single points on the same structures. VASP 6.6.1 repeated r²SCAN+rVV10's single points, with its own PAW datasets and a cutoff of 600 eV.", "search": "Paths were searched with the potential PET-MAD (PET-MAD-S 1.6, learned from r²SCAN without spin), with D3(BJ) added. From 1 choice of reacting atoms it relaxed 240 poses with the bonds half made, tried to climb from 1 of them to saddles, and drove the bonds from 78 other starts, and found 0 paths. A path, or another reaction altogether, may exist.", "zero_point_terms": "They are harmonic, from the vibrations of 16 atoms at and around the reacting bonds, with all the others held. Each is for r²SCAN+rVV10's own states, and needn't suit a method whose value is between others."}, "known_errors": ["This sort of step hasn't been checked against measurements. Where 17 of our saddles' energies from the gas were set against experiments, mostly for small molecules on silicon and metals, r²SCAN+rVV10 was off by 0.38 eV on average (70% of their mean size), and too low in 16. On the same structures the error was 0.30 eV (55%) in rev-vdW-DF2, 0.28 eV (51%) in RPBE.", "In 94 random steps of this kind, a second search with two to four times the tries found a path more than 0.1 eV lower, or one with no barrier, in 6, where barriers averaged 1.0 eV. Six slower ones hadn't ended, and neither search can find a mechanism that wasn't among its routes.", "On our structures, mostly of non-metals, VASP's single points repeated 133 of r²SCAN+rVV10's barriers to 0.008 eV on average (1% of their mean size), and 159 reaction energies to 0.012 eV (1%). A finer k-mesh moved such values by under 0.01 eV on average (under 1%), and by 0.17 eV at most.", "Energies are electronic ones, extrapolated to no smearing, with no zero-point, thermal or entropy terms and no spin–orbit coupling. They hold for this slab and coverage, and the slab's size wasn't varied for this case."], "doubts": ["The two atoms are the first to leave a perfect layer, and leave a vacancy in it. So these values needn't be those that are measured as a whole layer desorbs."], "reacting_bonds": {"where_the_product's_search_began": "the two atoms leave together", "bonds_to_break": ["Sb11–Si23", "Sb11–Si27", "Sb12–Si28", "Sb12–Si24"]}, "outcome": "No path for this step was found, so the barrier is unknown. One search ended thus: “The search with the potential found no path.” The product is the lowest that a separate search with the potential found, relaxed by DFT.", "values": [{"quantity": "barrier", "definition": "No path was found.", "eV": null}, {"quantity": "reaction energy", "definition": "The energy of the products apart less that of the surface before the step. It's negative where the step releases energy. The surface after is the lowest of 3 relaxed forms.", "eV": {"r²SCAN+rVV10": 6.04, "HSE06-D3(BJ)": 6.66, "rev-vdW-DF2": 5.27, "RPBE": 4.23, "r²SCAN+rVV10 on a finer k-mesh": 6.03, "r²SCAN+rVV10 in VASP": 6.05}, "agreement": "The slab's 3 methods with dispersion agree on the sign, and span 1.39 eV, or 23% of r²SCAN+rVV10's value. RPBE, without dispersion, has the same sign as r²SCAN+rVV10.", "zero_point_term_to_add_eV": {"r²SCAN+rVV10": -0.08}}], "notes": ["HSE06-D3(BJ)'s values are less sure, since the program warned of the surface after the step (dispersion reference change)."], "states": {"about": "All of these are r²SCAN+rVV10's, unless a key names another method. An atom's number is its place in the cell, and a bonded neighbour is any atom within about 1.3 times the sum of the covalent radii, which at a saddle can be a mere contact. Energies count from the surface before the step, with any arriving gas far away. Bader's charges are left out where their basins were doubtful, and on a slab with covalent bonds between like atoms, where their signs can mislead. Löwdin's are on another scale, and are too positive by the electrons that their orbitals miss, as their mean shows. A slab's gap and edges are those of the whole thin slab at its k-points, surface states and underside included, so they aren't the material's own. Those points omit Γ, so they can overstate even the slab's gap, and serve only to compare states. Where a molecule has no bound empty level, its LUMO is a state of its box. The dipole is the whole cell's, and is positive where its positive end is on top.", "in_order": [{"state": "the surface before the step", "is": "a minimum", "energy_eV": 0.0, "lengths_Å": {"Sb11–Si23": 2.61, "Sb11–Si27": 2.61, "Sb12–Si28": 2.61, "Sb12–Si24": 2.6}, "bonded_neighbours_Å": {"Sb11": "Si23 2.61, Si27 2.61, Sb12 2.95", "Sb12": "Si24 2.60, Si28 2.61, Sb11 2.95", "Si23": "Si39 2.35, Si38 2.42, Sb7 2.61, Sb11 2.61", "Si24": "Si39 2.34, Si40 2.41, Sb12 2.60, Sb8 2.60", "Si27": "Si43 2.35, Si42 2.41, Sb15 2.61, Sb11 2.61", "Si28": "Si43 2.34, Si44 2.42, Sb16 2.60, Sb12 2.61"}, "loewdin_charges_e": {"Sb11": 0.08, "Sb12": 0.08, "Si23": 0.0, "Si24": 0.0, "Si27": 0.0, "Si28": 0.0, "mean of all atoms": 0.04}, "gap_eV": {"r²SCAN+rVV10": 1.64, "HSE06-D3(BJ)": 2.05}, "band_edges_from_the_vacuum_eV": {"r²SCAN+rVV10": {"highest_filled": -5.55, "lowest_empty": -3.91}, "HSE06-D3(BJ)": {"highest_filled": -5.73, "lowest_empty": -3.68}}, "dipole_e_Å": -0.29}, {"state": "the surface after the step", "is": "a minimum", "bonded_neighbours_Å": {"Si23": "Si39 2.37, Si38 2.41, Si27 2.84, Sb7 2.75", "Si24": "Si39 2.37, Si40 2.41, Si28 2.83, Sb8 2.75", "Si27": "Si43 2.37, Si42 2.41, Si23 2.84, Sb15 2.75", "Si28": "Si43 2.37, Si44 2.41, Si24 2.83, Sb16 2.75"}, "loewdin_charges_e": {"Si23": 0.01, "Si24": 0.01, "Si27": 0.01, "Si28": 0.01, "mean of all atoms": 0.04}, "gap_eV": {"r²SCAN+rVV10": 1.19, "HSE06-D3(BJ)": 1.55}, "band_edges_from_the_vacuum_eV": {"r²SCAN+rVV10": {"highest_filled": -5.49, "lowest_empty": -4.3}, "HSE06-D3(BJ)": {"highest_filled": -5.68, "lowest_empty": -4.13}}, "dipole_e_Å": -0.25, "other_bonds_since_the_reactants": "Si23–Si27 and Si24–Si28 formed"}, {"state": "the leaving gas", "is": "a molecule of Sb₂", "bonded_neighbours_Å": {"Sb11": "Sb12 2.48", "Sb12": "Sb11 2.48"}, "loewdin_charges_e": {"Sb11": 0.05, "Sb12": 0.05, "mean of all atoms": 0.05}, "homo_lumo_gap_eV": {"r²SCAN+rVV10": 2.58, "HSE06-D3(BJ)": 3.0}}]}, "structures": {"about": "Positions in Å of the reacting groups and the atoms that hold them, with the vacuum along +z. The slab is periodic in its plane, so two bonded atoms may be printed a cell apart. The minima and saddles are r²SCAN+rVV10's.", "the surface before the step": "Sb7 8.43 3.96 15.22; Sb8 11.38 3.96 15.22; Sb11 8.43 7.92 15.21; Sb12 11.38 7.92 15.22; Sb15 8.42 11.88 15.22; Sb16 11.37 11.88 15.21; Si23 8.04 5.94 13.57; Si24 11.76 5.94 13.57; Si27 8.04 9.90 13.57; Si28 11.75 9.90 13.56; Si38 5.94 5.94 12.38; Si39 9.90 5.94 12.13; Si40 13.86 5.94 12.37; Si42 5.94 9.90 12.38; Si43 9.90 9.90 12.13; Si44 13.86 9.90 12.37", "the surface after the step": "Sb7 8.44 4.36 15.17; Sb8 11.36 4.37 15.17; Sb15 8.44 11.47 15.17; Sb16 11.36 11.47 15.17; Si23 7.99 6.50 13.49; Si24 11.81 6.50 13.49; Si27 7.99 9.34 13.49; Si28 11.80 9.34 13.49; Si38 5.93 6.01 12.33; Si39 9.90 6.11 12.13; Si40 13.87 6.01 12.33; Si42 5.93 9.83 12.33; Si43 9.90 9.72 12.13; Si44 13.87 9.83 12.33"}, "run_times": ["relaxations with the learned potential PET-MAD and D3(BJ) (144 atoms): 43 s on 8 vCPUs (AMD EPYC).", "r²SCAN+rVV10 relaxation in our DFT code, with the learned potential PET-MAD choosing the steps, 9 runs (142 to 144 atoms): 44 to 446 s each on 16 vCPUs (AMD EPYC, AMD EPYC 9755, Intel Xeon 6975P-C).", "r²SCAN+rVV10 single point in our DFT code, with a search for lower electronic states, 10 runs (142 to 144 atoms): 106 to 658 s each on 16 vCPUs (AMD EPYC, AMD EPYC 9755).", "search for the step's paths with the learned potential PET-MAD and D3(BJ), 2 runs (144 atoms): 2,035 to 4,646 s each on 16 vCPUs (AMD EPYC).", "r²SCAN+rVV10 search for saddles and their ends in our DFT code, with the learned potential PET-MAD choosing the steps (144 atoms): 6,110 s on 16 vCPUs (AMD EPYC).", "search for the lowest product with the learned potential PET-MAD and D3(BJ) (144 atoms): 100 s on 16 vCPUs (AMD EPYC).", "r²SCAN+rVV10 relaxation of a molecule in our DFT code, with the learned potential PET-MAD choosing the steps (2 atoms): 20 s on 8 vCPUs (Intel Xeon).", "r²SCAN+rVV10 single point of a molecule in our DFT code, with a search for lower electronic states, 2 runs (2 atoms): 33 to 35 s each on 8 vCPUs (AMD EPYC).", "rev-vdW-DF2 single point of a molecule in our DFT code, with a search for lower electronic states (2 atoms): 21 s on 8 vCPUs (AMD EPYC).", "RPBE single point of a molecule in our DFT code, with a search for lower electronic states (2 atoms): 12 s on 8 vCPUs (AMD EPYC).", "HSE06-D3(BJ) single point of a molecule in our DFT code, with a search for lower electronic states (2 atoms): 23 s on 8 vCPUs (AMD EPYC).", "rev-vdW-DF2 single point in our DFT code, with a search for lower electronic states, 4 runs (142 to 144 atoms): 65 to 115 s each on 16 vCPUs (AMD EPYC, Intel Xeon 6975P-C).", "RPBE single point in our DFT code, with a search for lower electronic states, 4 runs (142 to 144 atoms): 53 to 79 s each on 16 vCPUs (AMD EPYC, Intel Xeon 6975P-C).", "HSE06-D3(BJ) single point in our DFT code, with a search for lower electronic states, 2 runs (142 to 144 atoms): 22 to 24 s each on one H200.", "r²SCAN+rVV10 single point in our DFT code, with a search for lower electronic states, 4 runs (142 to 144 atoms): 240 to 1,187 s each on 32 vCPUs (AMD EPYC, Intel Xeon).", "r²SCAN+rVV10 force constants by finite differences in our DFT code, 4 runs (142 to 144 atoms): 1,311 to 2,105 s each on 16 vCPUs (AMD EPYC, Intel Xeon, Intel Xeon 6975P-C).", "r²SCAN+rVV10 force constants by finite differences in our DFT code (2 atoms): 29 s on 8 vCPUs (AMD EPYC).", "HSE06-D3(BJ) single point in our DFT code, with a search for lower electronic states, 2 runs (142 to 144 atoms): 1,070 to 1,151 s each on 16 vCPUs (Intel Xeon 6975P-C)."]}